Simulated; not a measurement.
{"formula": "As3Se4", "space_group": "C2/m", "property": "one free layer's structure and bands, and the energy to peel it off the crystal", "method": {"name": "r²SCAN+rVV10", "program": "dft", "known_error": "In our tests its exfoliation energies lay within the wide scatter of measurements for three crystals and 35% under the one measurement for a fourth, and of gapless layers only graphene has been compared, whose work function it put 0.3 eV too low."}, "notes": ["The layer's values leave out spin–orbit coupling.", "The shortest contact between the crystal's layers is Se–Se.", "The layer was relaxed with about 14 Å of vacuum between its images, keeping its symmetry, and wasn't tested for distortions or unstable vibrations. Its cell is converged to about 0.3% by its stress, with any steps made between relaxations in fixed cells.", "The space group and the ground state are the bulk crystal's, as are the sizes of the errors in the later notes, though their warnings about the method hold for the layer too."], "structure": {"free_layer": {"layer_group_in_its_standard_setting": "c2/m11", "cell": {"a": 3.866, "b": 3.893, "gamma": 119.77}, "columns": ["element", "x", "y", "height_Å"], "atoms": [["As", 0.6879, 0.3757, -3.382], ["As", 0.0, 0.0, 0.0], ["As", 0.3121, 0.6243, 3.382], ["Se", 0.979, 0.958, -4.728], ["Se", 0.3253, 0.6506, -1.558], ["Se", 0.6747, 0.3493, 1.558], ["Se", 0.021, 0.042, 4.728]], "relaxed_in": "r²SCAN+rVV10"}, "bulk_crystal": {"cell": {"a": 6.785, "b": 3.861, "c": 12.479, "beta": 97.83}, "sites": [["As", "2a", 0, 0, 0], ["As", "4i", 0.3841, 0, 0.2725], ["Se", "4i", 0.1199, 0, 0.3816], ["Se", "4i", 0.2927, 0, 0.8741]], "relaxed_in": "r²SCAN+rVV10", "starting_structure": "a calculated one from the Alexandria database"}}, "values": {"exfoliation_energy_meV_per_Å2": 19.8, "exfoliation_energy_meV_per_atom": 37, "layer_band_gap_eV": 0.0, "layer_states_at_fermi_level_per_eV_per_atom": 0.22, "layer_work_function_eV": 4.71, "layer_magnetic_order": "none", "layer_thickness_between_outermost_nuclei_Å": 9.46, "layer_strain_when_freed_percent": {"least": -0.4, "greatest": 0.1}, "layer_spacing_in_the_crystal_Å": 12.36, "shortest_contact_between_layers_Å": 3.56}, "ground_state": {"method": "r²SCAN+rVV10", "program": "dft", "energy_above_hull_meV_per_atom": 123, "magnetic_order": "none"}, "run_times": {"this_property": ["r²SCAN+rVV10 single point, 8 runs (7 atoms): from 8 s (196 k-points, cell with vacuum) to 30 s (1,176 k-points) on 16 vCPUs, summing to 2.2 min.", "r²SCAN+rVV10 relaxation in a fixed cell, 4 runs (7 atoms, 196 k-points, cell with vacuum): from 12 s to 16 s (both of those: 5 steps) on 16 vCPUs (AMD EPYC), summing to 56 s.", "r²SCAN+rVV10 single point with band energies (7 atoms, 196 k-points, bands at 214 k-points, cell with vacuum): 18 s on 16 vCPUs (AMD EPYC).", "Together these used 55 vCPU-minutes."]}}